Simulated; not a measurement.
{"formula": "HgAl2S4", "space_group": "I-4", "property": "surface energy and band edges", "of": {"face": "(1 0 1)", "terminations": ["S, with Hg at 0.64 Å beneath it as cut", "S, with Al at 0.41 Å beneath it as cut"]}, "method": {"name": "r²SCAN on a slab", "program": "dft"}, "notes": ["The cut breaks 3.1 Al–S (2.26 Å) and 3.1 Hg–S (2.56 Å) bonds per nm², for the two new faces together.", "The slab's two sides differ, so its energy and stress are their means, and any pair of numbers is in the order of the terminations.", "The slab is bare and stoichiometric. A learned potential (PET-OMat) chose its cut.", "The values leave out spin–orbit coupling.", "The remaining notes are on the crystal's structure and ground state.", "The gap in r²SCAN is typically 20 to 30% too narrow, by our tests."], "caution": "Some of these results are doubtful; see the notes after them.", "values": {"mean_surface_energy_J_per_m2": null, "ionisation_energy_eV": null, "electron_affinity_eV": null}, "structure": {"cell": {"a": 5.581, "c": 10.233}, "sites": [["Hg", "2a", 0, 0, 0], ["Al", "2b", 0, 0, 0.5], ["Al", "2c", 0, 0.5, 0.25], ["S", "8g", 0.2331, 0.2199, 0.6352]], "relaxed_in": "r²SCAN", "starting_structure": "a measured one from the Crystallography Open Database", "slab": {"atoms": 35, "thickness_A": 24.5, "surface_cell": {"a": 5.58, "b": 6.46, "gamma": 115.6}}}, "ground_state": {"method": "r²SCAN", "program": "dft", "energy_above_hull_meV_per_atom": 0, "magnetic_order": "none"}, "notes_on_the_results": {"notes": ["As cut, the slab has an electric field inside, from a polar cut or from charge that passes between its sides, and it wasn't relaxed. Another termination of this face needn't have one. Such a field tilts a slab's levels, and makes its energy depend on its thickness. So its figures are unreliable, and none is given as a value."], "on_the_method": {"known_error": "None applies, since it gives no value."}}, "run_times": {"this_property": ["The learned potential PET-OMat, first guess at the structure, which DFT may not use (7 atoms): 9 s on 4 vCPUs (Intel Xeon).", "The learned potential PET-OMat, screening and relaxations of candidate slabs, 4 runs (at most 128 atoms): from 49 s (1 face) to 4.2 min (13 faces) on 16 vCPUs, summing to 7.7 min.", "r²SCAN single point, 14 runs: from 13 s (42 atoms, 9 k-points, cell with vacuum) to 98 s (35 atoms, 90 k-points, cell with vacuum) on 16 vCPUs, summing to 9.0 min.", "r²SCAN single point, 7 runs: from 10 s (7 atoms, 80 k-points) to 47 s (28 atoms, 8 k-points, cell with vacuum) on 4 vCPUs (Intel Xeon), summing to 2.7 min.", "r²SCAN relaxation in a fixed cell, 4 runs (cell with vacuum): from 16 s (28 atoms, 6 k-points, 6 steps) to 35 s (56 atoms, 9 k-points, 5 steps) on 16 vCPUs, summing to 1.7 min.", "r²SCAN single point with band energies, 2 runs (cell with vacuum): 36 s (56 atoms, 9 k-points, bands at 20 k-points) and 53 s (42 atoms, 8 k-points, bands at 18 k-points) on 16 vCPUs.", "r²SCAN single point with band energies (7 atoms, 4×4×4 k-mesh, bands at 1 k-point): 6 s on 4 vCPUs (Intel Xeon).", "HSE06 single point with band energies (7 atoms, 4×4×4 k-mesh, bands at 1 k-point): 10 s on 16 vCPUs (AMD EPYC).", "HSE06 single point, 2 runs (cell with vacuum): 43 s (28 atoms, 6 k-points) and 1.8 min (42 atoms, 4 k-points) on 16 vCPUs.", "Together these used 6.2 vCPU-hours.", "These runs were for 5 cuts of its faces together."]}}